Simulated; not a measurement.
{"formula": "Na2Sb5O3(SCN)2F9", "space_group": "P-1", "property": "band gap", "method": {"name": "HSE06, without phonons or spin–orbit coupling, but for the values that name the coupling", "program": "dft", "known_error": "In our tests on crystals other than halides to which it gave 4 to 6 eV, HSE06 missed 14 measured band gaps by 0.4 eV on average, nearly always too narrow, and 28 edges of absorption by as much, either way."}, "notes": ["HSE06's band edges were sought on its k-mesh, at points where the ground state's bands lie at or near their edges, and where its own levels pointed to a narrower gap. So a place that symmetry doesn't fix is usually taken from those bands, and is only rough.", "The change that spin–orbit coupling makes to the gap is from HSE06 made self-consistent with it.", "Coordinates of k are in the reciprocal axes of the conventional cell."], "values": {"band_gap_eV": 4.06, "gap_type": "indirect", "valence_top_at": "near k = (−0.19, 0.24, 0.46)", "conduction_bottom_at": "near k = (0.22, 0.42, 0.16)", "least_direct_gap_eV": 4.13, "least_direct_gap_at": "near k = (−0.19, 0.32, 0.46)", "band_gap_with_spin_orbit_eV": 4.01, "least_direct_gap_with_spin_orbit_eV": 4.08}, "structure": {"cell": {"a": 6.926, "b": 9.351, "c": 13.028, "alpha": 74.77, "beta": 79.04, "gamma": 82.22}, "sites": [["Na", "2i", 0.1129, 0.2783, 0.0329], ["Na", "2i", 0.3287, 0.8536, 0.0777], ["Sb", "2i", 0.0339, 0.4325, 0.7655], ["Sb", "2i", 0.2273, 0.0785, 0.2945], ["Sb", "2i", 0.295, 0.0458, 0.7733], ["Sb", "2i", 0.4446, 0.6419, 0.882], ["Sb", "2i", 0.4528, 0.6566, 0.3576], ["C", "2i", 0.0426, 0.286, 0.5458], ["C", "2i", 0.2618, 0.7361, 0.6243], ["O", "2i", 0.2732, 0.2998, 0.7311], ["O", "2i", 0.4419, 0.8779, 0.3052], ["O", "2i", 0.5056, 0.8598, 0.7728], ["N", "2i", 0.0994, 0.7282, 0.3868], ["N", "2i", 0.2661, 0.6069, 0.6669], ["S", "2i", 0.2631, 0.9104, 0.566], ["S", "2i", 0.2452, 0.3019, 0.46], ["F", "2i", 0.0275, 0.7594, 0.1196], ["F", "2i", 0.1298, 0.4766, 0.8858], ["F", "2i", 0.1494, 0.2889, 0.205], ["F", "2i", 0.1809, 0.0298, 0.162], ["F", "2i", 0.1983, 0.7801, 0.9029], ["F", "2i", 0.3059, 0.5367, 0.0344], ["F", "2i", 0.3633, 0.0523, 0.913], ["F", "2i", 0.3832, 0.6435, 0.222], ["F", "2i", 0.4473, 0.2642, 0.0246]], "relaxed_in": "r²SCAN+rVV10", "starting_structure": "a calculated one from the Materials Project"}, "ground_state": {"method": "r²SCAN+rVV10", "program": "dft", "energy_above_hull_meV_per_atom": 78, "band_gap_eV": 3.4, "band_gap_with_spin_orbit_eV": 3.35, "magnetic_order": "none"}, "notes_on_the_results": {"notes": ["At their nearest, the two edges' k-points lie 0.28 Å⁻¹ apart."]}, "run_times": {"this_property": ["HSE06 single point with band energies, 2 runs (50 atoms): 29 s (6 k-points, bands at 3 k-points) and 34 s (8 k-points, bands at 7 k-points) on 32 vCPUs (AMD EPYC).", "HSE06+SOC single point with band energies (50 atoms, 6 k-points, bands at 3 k-points): 8.1 min on 32 vCPUs (Intel Xeon).", "Together these used 4.9 vCPU-hours."]}}